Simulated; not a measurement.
{"formula": "LiCrV2O7", "space_group": "C2", "property": "relaxed structure and formation energy", "method": {"name": "r²SCAN+U (U = 1 eV on Cr and 1 eV on V)", "program": "dft", "known_error": "On oxides and halides with a U in our tests, it missed measured formation enthalpies by 0.03 eV per atom and volumes by 1% on average. Its competing phases and elements may have used any of our builds. Put on one zero, their energies agreed within 0.13 meV per atom in nine of ten, but about one magnetic run in fifty ended in another state."}, "notes": ["A learned potential took the relaxation's first steps, and DFT finished it. No distortion of lower symmetry was looked for, except any that an order of spins or orbitals brings, so the crystal may be unstable against one.", "The hull is built from a list of measured and predicted phases of these elements, in the same method. Most of those were relaxed by a learned potential and then loosely by DFT, which in a few left the potential's cell as it was.", "The energies of the metals with a U, and of O₂, F₂ and Cl₂, each have a shift that is fitted to measured formation enthalpies.", "A label such as O1 counts that element's sites, in the structure's order.", "The formation energy is relative to bcc Li, Cr's fitted energy, V's fitted energy and O₂'s fitted energy.", "Our list of phases has no other structure of this formula, so none was compared.", "In our tests on oxides, the gap in r²SCAN with a U missed measured ones by 0.5 eV on average, and was about as often too wide as too narrow.", "r²SCAN+U can choose the wrong magnetic order, or give one to a crystal that really has none."], "caution": "Some of these results are doubtful; see the notes after them.", "values": {"formation_energy_eV_per_atom": -2.395, "energy_above_hull_meV_per_atom": 0, "band_gap_eV": 1.9, "gap_is_direct": true, "least_direct_gap_eV": 1.9, "density_g_per_cm3": 3.51, "volume_Å3_per_atom": 11.73, "magnetic_order": "ferromagnetic", "kind_of_order_is_decided_in_this_method": false, "net_moment_μB_per_formula_unit": 3.0, "dimensions_of_bonding": 3, "is_polar": true, "nearest_neighbours_Å": {"V–O": 1.67, "Cr–O": 1.95, "Li–O": 2.04}, "neighbours": {"Li": "6 O (2 at 2.04, 2 at 2.13 and 2 at 2.81 Å) [2 more O at 3.11 Å]", "Cr": "6 O (2 at 1.95, 2 at 1.96 and 2 at 1.99 Å) [CrO₆ octahedron, angles 85 to 96°]", "V": "4 O (1 at 1.67, 2 at 1.71 and 1 at 1.78 Å) [VO₄ tetrahedron, angles 104 to 118°]", "O1": "2 V at 1.78 Å (130° apart) and 2 Li at 2.81 Å", "O2 and O4": "1 V at 1.71 Å, 1 Cr at 1.96 to 1.99 Å and 1 Li at 2.04 to 2.13 Å", "O3": "1 V at 1.67 Å and 1 Cr at 1.95 Å (V–O–Cr 161°)"}, "shortest_distances_of_other_pairs_Å": {"Li–Cr": 2.96, "Li–V": 3.08, "V–V": 3.22, "Cr–V": 3.23}, "lowest_mixture_of_other_formulas": [{"formula": "Cr2V4O13", "space_group": "P2_1/c", "share_of_atoms": 0.576, "formation_energy_eV_per_atom": -2.358, "structure_is_from": "the Materials Project"}, {"formula": "Li3VO4", "space_group": "Pmn2_1", "share_of_atoms": 0.242, "formation_energy_eV_per_atom": -2.5, "structure_is_from": "the Materials Project"}, {"formula": "CrVO4", "space_group": "Cmcm", "share_of_atoms": 0.182, "formation_energy_eV_per_atom": -2.367, "structure_is_from": "the Materials Project"}], "energy_above_that_mixture_meV_per_atom": -2}, "structure": {"cell": {"a": 6.917, "b": 8.048, "c": 4.798, "beta": 104.94}, "sites": [["Li", "2a", 0, 0, 0], ["Cr", "2a", 0, 0.3684, 0], ["V", "4c", 0.2089, 0.7234, 0.4111], ["O", "2b", 0, 0.8172, 0.5], ["O", "4c", 0.1094, 0.191, 0.275], ["O", "4c", 0.1383, 0.5378, 0.2674], ["O", "4c", 0.2382, 0.354, 0.8401]], "relaxed_in": "r²SCAN+U (U = 1 eV on Cr and 1 eV on V)", "before_relaxation": {"source": "a calculated one from the Open Quantum Materials Database", "space_group": "C2", "cell": {"a": 6.726, "b": 8.149, "c": 4.816, "beta": 104.54}, "sites": [["Li", "2a", 0, 0, 0], ["Cr", "2a", 0, 0.369, 0], ["V", "4c", 0.2158, 0.7217, 0.4071], ["O", "2b", 0, 0.8129, 0.5], ["O", "4c", 0.0982, 0.189, 0.2734], ["O", "4c", 0.1452, 0.5343, 0.271], ["O", "4c", 0.2487, 0.359, 0.851]]}}, "notes_on_the_results": {"notes": ["Another state ties with parallel spins, which are shown by convention.", "Through its 6 O, Li shares edges with 1 Cr and 2 V, and corners with 2 Li (Li–O–Li 117°), 2 Cr and 4 V. Through its 6 O, Cr shares an edge with 1 Li, and corners with 2 Li and 6 V. Through its 4 O, V shares an edge with 1 Li, and corners with 2 Li, 3 Cr and 1 V (V–O–V 130°).", "The magnetic order is undecided, since the lowest states are too close to rank with confidence.", "The gap depends on the order: in r²SCAN+U and on the same k-points, another state, with opposed spins and no net moment, has a gap that is 0.38 eV wider.", "Occupations of the d shells' natural orbitals, out of 1 for each spin, with U = 1 eV on Cr and 1 eV on V: Cr, majority 0.96 × 3, 0.30, 0.29 and minority 0.24, 0.23, 0.09 × 3; V, majority 0.37, 0.36, 0.34, 0.31, 0.29 and minority 0.35, 0.34, 0.32, 0.28, 0.26.", "The band gap is direct, at the zone-boundary point k = (1, 0, −0.5). Both edges of the gap belong to the majority spin. Here k is in the reciprocal axes of the conventional cell."]}, "run_times": {"relaxation_and_ground_state": ["The learned potential PET-OMat, first guess at the structure, which DFT may not use (11 atoms): 8 s on 4 vCPUs (Intel Xeon).", "r²SCAN+U single point, 7 runs: from 16 s (11 atoms, 80 k-points, light settings) to 36 s (22 atoms, 40 k-points, spin-polarised, light settings) on 4 vCPUs (Intel Xeon), summing to 3.0 min.", "r²SCAN+U single point, 7 runs (spin-polarised): from 11 s (22 atoms, 50 k-points, light settings) to 41 s (11 atoms, 288 k-points) on 16 vCPUs (Intel Xeon), summing to 2.6 min.", "r²SCAN+U relaxation (11 atoms, 75 k-points, spin-polarised, 7 steps): 14 s on 16 vCPUs (Intel Xeon).", "r²SCAN+U single point with band energies, 3 runs (11 atoms, 288 k-points, spin-polarised): from 19 s (bands at 22 k-points) to 45 s (bands at 147 k-points) on 16 vCPUs (Intel Xeon), summing to 84 s.", "Together these used 81 vCPU-minutes."]}}